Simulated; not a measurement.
{"formula": "C7H6Cl3NO", "space_group": "P2_12_12_1", "property": "relaxed structure and formation energy", "method": {"name": "r²SCAN+rVV10", "program": "dft", "known_error": "On molecular and organic crystals with hydrogen in our tests, none with a Hubbard U, it put 14 formation energies 0.1 eV per atom below their measured enthalpies, and made volumes 5% too small, on average. Its competing phases and elements may have used any of our builds. Put on one zero, their energies agreed within 0.13 meV per atom in nine of ten, but about one magnetic run in fifty ended in another state."}, "notes": ["The hull is built from a list of measured and predicted phases of these elements, in the same method. Most of those were relaxed by a learned potential and then loosely by DFT, which in a few left the potential's cell as it was.", "The formation energy leaves out zero-point energy, which matters with so much hydrogen.", "The cohesive energy is relative to free atoms, and not to free molecules.", "An organic compound can lie far above the hull and still keep, since its bonds change only over high barriers.", "The groups are judged by their atoms' distances, and leave out bonds to metals.", "A label such as C1 counts that element's sites, in the structure's order.", "The formation energy is relative to graphite, H₂ molecules, O₂ molecules, N₂ molecules and Cl₂ molecules.", "Our list of phases has no other structure of this formula, so none was compared.", "In a crystal of molecules, the gap in r²SCAN+rVV10 was typically 35 to 45% narrower than by G₀W₀ in our tests."], "structure": {"cell": {"a": 6.385, "b": 11.205, "c": 12.32}, "sites": [["C", "4a", -0.0003, 0.1181, 0.0327], ["C", "4a", 0.0143, 0.1873, 0.9392], ["C", "4a", 0.0469, 0.7739, 0.8002], ["C", "4a", 0.0445, 0.4932, 0.1124], ["C", "4a", 0.1511, 0.6544, 0.6297], ["C", "4a", 0.1736, 0.5439, 0.48], ["C", "4a", 0.201, 0.6871, 0.7387], ["H", "4a", 0.0019, 0.5584, 0.0508], ["H", "4a", 0.0822, 0.929, 0.3775], ["H", "4a", 0.0707, 0.5384, 0.1894], ["H", "4a", 0.1034, 0.119, 0.1016], ["H", "4a", 0.1323, 0.2533, 0.9217], ["H", "4a", 0.2332, 0.4753, 0.427], ["O", "4a", 0.1471, 0.3493, 0.2892], ["N", "4a", 0.2345, 0.4337, 0.076], ["Cl", "4a", 0.0601, 0.9178, 0.7369], ["Cl", "4a", 0.1259, 0.7884, 0.9368], ["Cl", "4a", 0.2151, 0.2194, 0.7018]], "relaxed_in": "r²SCAN+rVV10", "before_relaxation": {"source": "a measured one from the Crystallography Open Database", "space_group": "P2_12_12_1", "cell": {"a": 6.382, "b": 11.442, "c": 12.786}, "sites": [["C", "4a", 0.0145, 0.1204, 0.026], ["C", "4a", 0.0273, 0.1843, 0.9328], ["C", "4a", 0.0475, 0.7654, 0.7991], ["C", "4a", 0.0536, 0.496, 0.1075], ["C", "4a", 0.1401, 0.6491, 0.6313], ["C", "4a", 0.1585, 0.5478, 0.482], ["C", "4a", 0.195, 0.6781, 0.7378], ["H", "4a", 0.0101, 0.548, 0.0528], ["H", "4a", 0.0548, 0.9397, 0.3795], ["H", "4a", 0.0799, 0.5399, 0.1701], ["H", "4a", 0.1052, 0.1258, 0.0828], ["H", "4a", 0.1283, 0.2398, 0.9163], ["H", "4a", 0.2027, 0.4954, 0.431], ["O", "4a", 0.1547, 0.3617, 0.2852], ["N", "4a", 0.2465, 0.4352, 0.0756], ["Cl", "4a", 0.0533, 0.9053, 0.7369], ["Cl", "4a", 0.1376, 0.7824, 0.9292], ["Cl", "4a", 0.2141, 0.2106, 0.6965]]}}, "values": {"formation_energy_eV_per_atom": -0.168, "energy_above_hull_meV_per_atom": 325, "cohesive_energy_eV_per_atom": 4.59, "band_gap_eV": 2.93, "gap_is_direct": true, "least_direct_gap_eV": 2.93, "density_g_per_cm3": 1.71, "volume_Å3_per_atom": 12.24, "magnetic_order": "none", "covalent_groups_of_non_metals_per_formula_unit": {"C7H6Cl3NO": 1}, "dimensions_of_bonding": 0, "is_polar": false, "nearest_neighbours_Å": {"C–H": 1.08, "C–O": 1.22, "C–N": 1.34, "C–C": 1.39, "C–Cl": 1.76}, "neighbours": {"C1 and C2": "1 H at 1.08 Å and 2 C at 1.39 to 1.40 Å (C–C–C 107 to 108°)", "C3": "1 C at 1.58 Å and 3 Cl (1 at 1.76, 1 at 1.78 and 1 at 1.79 Å)", "C4": "3 H at 1.09 Å and 1 N at 1.45 Å", "C5": "1 N at 1.39 Å and 2 C at 1.40 and 1.43 Å", "C6": "1 H at 1.08 Å, 1 N at 1.34 Å and 1 C at 1.39 Å (N–C–C 110°)", "C7": "1 O at 1.22 Å and 2 C at 1.43 and 1.58 Å", "H1, H2, H3, H4, H5 and H6": "1 C at 1.08 to 1.09 Å", "O": "1 C at 1.22 Å", "N": "3 C (1 at 1.34, 1 at 1.39 and 1 at 1.45 Å)", "Cl1, Cl2 and Cl3": "1 C at 1.76 to 1.79 Å"}, "lowest_mixture_of_other_formulas": [{"formula": "NH4(HCl)3Cl", "space_group": "R3c", "share_of_atoms": 0.444, "formation_energy_eV_per_atom": -0.674, "structure_is_by_analogy": true}, {"formula": "C", "share_of_atoms": 0.361}, {"formula": "NH4Cl", "space_group": "P-43m", "share_of_atoms": 0.111, "formation_energy_eV_per_atom": -0.706, "structure_is_from": "the Materials Project"}, {"formula": "CO2", "space_group": "Pa-3", "share_of_atoms": 0.083, "formation_energy_eV_per_atom": -1.384, "structure_is_from": "the Materials Project"}], "energy_above_that_mixture_meV_per_atom": 325}, "measured": ["Measured at 100 K: a = 6.382 Å, b = 11.442 Å and c = 12.786 Å (Rybarczyk-Pirek et al., Crystal Growth & Design, 2013; COD 4508131). The relaxed volume is 5.6% smaller. In the measured cell, the relaxed fractional coordinates put every atom but H within 0.16 Å of its measured place, and every H within 0.31 Å. A measured place of H is often rough, above all where it was found with X-rays, which hardly see H and put it too near the atom that it is bonded to."], "notes_on_the_results": {"notes": ["DFT reaches this structure both by itself and after a learned potential has taken the relaxation's first steps. No distortion of lower symmetry was looked for, except any that an order of spins or orbitals brings, so the crystal may be unstable against one.", "Its volume ends 6% smaller than in the measured structure from which it began. The calculation leaves out thermal and zero-point expansion.", "The strongest bonds, judged by their lengths, form separate C₇H₆ONCl₃ groups, and the shortest contact between those is H–O at 2.28 Å. Between atoms other than H it is O–Cl at 2.87 Å.", "No moments survive from a start with parallel spins.", "The band gap is direct, at Γ."]}, "run_times": {"relaxation_and_ground_state": ["The learned potential PET-MAD, first guess at the structure, which DFT may not use (72 atoms): 51 s on 4 vCPUs (AMD EPYC).", "r²SCAN+rVV10 single point, 2 runs (72 atoms, 12 k-points, spin-polarised): 28 to 31 s each on 16 vCPUs (Intel Xeon).", "r²SCAN+rVV10 relaxation, 4 runs (72 atoms): from 23 s (12 k-points, 2 steps) to 76 s (12 k-points, 16 steps) on 16 vCPUs (Intel Xeon), summing to 3.3 min.", "r²SCAN+rVV10 single point with band energies, 2 runs (72 atoms, 12 k-points): 21 s (bands at 4 k-points) and 41 s (bands at 39 k-points) on 16 vCPUs (Intel Xeon).", "Together these used 88 vCPU-minutes."]}}